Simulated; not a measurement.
{"formula": "Ag2PbMnF8", "space_group": "P2/m", "property": "magnetic ground state among collinear orders", "method": {"name": "r²SCAN+U (U = 1.7 eV on Mn)", "program": "dft", "known_error": "On oxides and halides with a U in our tests, it told rightly whether a magnet has a net moment or is an antiferromagnet in 158 of 184, missed measured ordered moments by 0.3 μB on average, and gave an order to 10 of 11 that really have none. Its competing phases and elements may have used any of our builds. Put on one zero, their energies agreed within 0.13 meV per atom in nine of ten, but about one magnetic run in fifty ended in another state."}, "notes": ["The moments are spins alone, and a site's is that within a sphere whose radius is about 0.4 of its atom's shortest bond.", "The values with spin–orbit coupling rest on a further run, with no atom moved and the spins started along c. All the others leave it out.", "In our tests on five chlorides and bromides, the gap in r²SCAN with a U was up to 1.5 eV too narrow. We have tested no fluoride, whose gap may be several eV too narrow."], "caution": "Some of these results are doubtful; see the notes after them.", "values": {"magnetic_order": "antiferromagnetic", "kind_of_order_is_decided_in_this_method": true, "net_moment_μB_per_formula_unit": 0.0, "site_moments_μB": {"Mn": [2.58, -2.58]}, "with_spin_orbit": {"sizes_of_spin_moments_μB": {"Mn": 2.59}}, "without_it_on_the_same_k_points": {"sizes_of_spin_moments_μB": {"Mn": 2.58}}, "list_of_orders": [{"order": "the ground state's order (spins opposed in all of the Mn–Mn pairs at 4.39 Å, none at 5.49 Å and all at 7.30 Å)", "energy_meV_per_magnetic_atom": -1.0}, {"order": "spins opposed in none of the Mn–Mn pairs at 4.39 Å, none at 5.49 Å and all at 7.30 Å", "energy_meV_per_magnetic_atom": -0.5}, {"order": "spins opposed in none of the Mn–Mn pairs at 4.39 Å, all at 5.49 Å and all at 7.30 Å", "energy_meV_per_magnetic_atom": -0.4}, {"order": "spins opposed in all of the Mn–Mn pairs at 4.39 Å, none at 5.49 Å and none at 7.30 Å", "energy_meV_per_magnetic_atom": -0.3}, {"order": "parallel spins", "energy_meV_per_magnetic_atom": 0}]}, "structure": {"cell": {"a": 4.392, "b": 7.304, "c": 5.489, "beta": 95.32}, "sites": [["Ag", "2i", 0, 0.2604, 0], ["Pb", "1g", 0.5, 0, 0.5], ["Mn", "1h", 0.5, 0.5, 0.5], ["F", "2m", 0.0001, 0, 0.7445], ["F", "2n", 0.1535, 0.5, 0.2938], ["F", "4o", 0.3697, 0.3158, 0.6931]], "relaxed_in": "r²SCAN+U (U = 1.7 eV on Mn)", "starting_structure": "a calculated one from the Alexandria database"}, "ground_state": {"method": "r²SCAN+U", "program": "dft", "energy_above_hull_meV_per_atom": 46}, "notes_on_the_results": {"notes": ["By their coarse meshes of k-points, the list's energies can be several meV off.", "The crystal's relaxation began in space group P-1 with 12 atoms in the primitive cell, and ended within 0.03 Å of the higher symmetry of space group P2/m.", "Spins are opposed in all of the Mn–Mn pairs at 4.39 Å and in none at 5.49 Å. The spins form alternating (110) layers, 3.8 Å apart.", "This is the lowest state found from 13 collinear starts. The list's distances and energies, per Mn, are from rougher runs with fewer k-points, on the structure relaxed from parallel spins. With the two compared states relaxed and with the full k-points, this state lies 1.0 meV per Mn below parallel spins. The list leaves out further states, from +0.1 up."]}}